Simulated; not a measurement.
{"formula": "K3OI", "space_group": "Pm-3m", "property": "point defect", "of": {"defect": "Te on I's site"}, "method": {"name": "r²SCAN+rVV10 supercell at one k-point, searched from several starting structures in PBEsol, corrected for its size, and set against HSE06's band edges", "program": "VASP 6.6.1, with our DFT code for the band edges and the permittivity, and pydefect 0.10.1 for the correction", "known_error": "Twenty-four acceptors' levels were 0.26 eV from measured ones on average, and mostly too deep; formation energies were 0.5 eV off for Schottky and Frenkel pairs, nearly all in halides, and a like calculation of neutral oxygen vacancies was 0.8 eV off."}, "notes": ["Charges from +1 to −1 were calculated, in a supercell of 50 atoms whose images lie 11.7 Å apart. There, at one mean-value k-point, away from Γ, VASP relaxed eight defect structures with PBEsol, and then, with r²SCAN+rVV10, the best at each charge that the defect held. A relaxation stops, often at its first step in the second functional, once it is predicted to gain under 4 meV more in the first or 8 meV in the second, and that gain is counted. One that runs out of steps may have up to 50 meV left. The size correction (after Kumagai and Oba) uses a static permittivity of 7.8.", "Only the nearest neighbours are listed, so longer bonds may be left out.", "The remaining notes are on the crystal's structure and ground state.", "The gap in r²SCAN+rVV10 is typically 20 to 30% too narrow, by our tests."], "caution": "Some of these results are doubtful; see the notes after them.", "structure": {"cell": {"a": 5.25}, "sites": [["K", "3c", 0, 0.5, 0.5], ["O", "1b", 0.5, 0.5, 0.5], ["I", "1a", 0, 0, 0]], "relaxed_in": "r²SCAN+rVV10", "starting_structure": "a measured one from the Crystallography Open Database"}, "values": {"stable_charges": null, "transition_levels": null, "formation_energy_with_fermi_level_at_valence_band_top_eV": null, "formation_energy_with_fermi_level_in_mid_gap_eV": null}, "ground_state": {"method": "r²SCAN+rVV10", "program": "our DFT code", "energy_above_hull_meV_per_atom": 0, "magnetic_order": "none"}, "notes_on_the_results": {"notes": ["The band edges are HSE06's, by our DFT code, 2.4 eV apart. Aligned by the mean electrostatic potential, HSE06's valence-band top lies 0.67 eV below r²SCAN+rVV10's, and its conduction-band bottom 0.18 eV above r²SCAN+rVV10's, whose gap is 1.51 eV with the supercell's settings. These values leave out spin–orbit coupling, which hardly changes the ground state's gap. Unless it is said below, a deep level stays put while those edges move, so its depth changes by that edge's shift.", "The defect's levels aren't settled, since at a charge of +1 the whole cell rearranged.", "The study goes on without counting those runs of the defect, so none of the numbers below is settled. That leaves no calculated state at a charge of +1, though one there may be stable. It may lie far lower, so any formation energy below may be far too high, and any charge beyond those that were calculated is a guess. As the Fermi level rises through the gap, the defect's charge goes from 0 to −1. (0/−1) lies 0.67 eV above the valence-band top and 1.70 eV below the conduction-band bottom: its hole traps itself on a single O (one with 6 K neighbours). That comes from the closed shell's own orbital, counted from the band edge, which avoids the self-interaction that spreads such a carrier. This level moves with that edge, so HSE06's shift is no part of its depth.", "At a charge of −1, it has 12 K at 3.60 Å, where I had 12 K at 3.71 Å. At a charge of 0 the defect has the trapped hole. 44% of its orbital is on one O, with 27% in all on two more O and 14% in all on two K, up to 5.2 Å away. The first O's 6 bonds to K, of 2.59 to 2.65 Å, change by between −0.03 and +0.08 Å.", "Formation energy, not settled: −0.10 eV with the Fermi level in mid-gap (0.42 eV at the valence-band top and −1.28 eV at the conduction-band bottom), under the conditions of growth that favour the defect most, with chemical potentials, counted from the elements at 0 K, of −2.39 eV for Te and −2.82 eV for I, in equilibrium with solid K₁₀O₃I₄ from Alexandria, solid K₆OTe₂ from Alexandria and solid K₆TeO₆ (structure by analogy). Where the energy is below zero, the defect would form until it had moved the Fermi level.", "At a charge of 0 the defect can capture an electron from the conduction-band bottom, which frees 1.70 eV. Its luminescence isn't settled, since its levels aren't, so these numbers are only for information. The atoms then move, by 1.8 amu^½ Å in mass-weighted distance, and give 0.41 eV to phonons, so the emission peaks at 1.29 eV. Of that relaxation, 0.30 eV is the correction for the cell's size, mostly for the ions' polarisation beyond it. The motion and its forces are only those within the cell. By the forces that set off that motion, the phonons' mean energy is 28 meV, and so the Huang–Rhys factor is 15. That makes the band 0.25 eV wide at half its height in the cold, and 0.36 eV at 300 K. The two states' parabolas cross 1.0 eV up, which is the classical barrier to capture without light. Any error in HSE06's gap passes into these energies.", "At a charge of +1 at least one starting structure didn't settle, or rearranged the whole cell, and is left out.", "These further numbers aren't settled. A state at a charge of +1 isn't counted, since the whole cell rearranged. If it is counted, then by r²SCAN+rVV10's own states, at +1 and −1, without the trapped one, the uncounted state at a charge of +1 misses being stable by 3.35 eV.", "The remaining notes are on the crystal's structure and ground state.", "Learned potentials relaxed some other structures of this formula and put them higher, and DFT didn't calculate them, so one may still be lower."]}, "run_times": {"this_property": ["Our DFT code, r²SCAN single point, 2 runs (5 atoms): 5 s (54 k-points) and 5 s (256 k-points) on 4 vCPUs (AMD EPYC).", "Our DFT code, r²SCAN single point with band energies, 2 runs (5 atoms, 54 k-points): 5 s (bands at 2 k-points) and 7 s (bands at 36 k-points) on 4 vCPUs (AMD EPYC).", "Our DFT code, HSE06 single point (5 atoms, 54 k-points): 9 s on 16 vCPUs (AMD EPYC).", "Our DFT code, r²SCAN single point with band energies (5 atoms, 128 k-points, bands at 4 k-points): 6 s on 4 vCPUs (AMD EPYC).", "Our DFT code, r²SCAN DFPT Γ-point phonons, permittivity and Born charges with their ground state (5 atoms, 5×5×5 k-mesh, further k-points of its own for the field's response): 32 s on 4 vCPUs (AMD EPYC).", "pydefect, finite-size charge corrections, 12 runs: 2 to 3 s each on 4 vCPUs (AMD EPYC), summing to 31 s.", "Its runs, timed or not, include those on the perfect crystal, and any on an element, but not those behind its hull of competing phases."]}}